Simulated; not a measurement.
{"material": "amorphous SiO₂/largely crystalline HfO₂ with an oxide layer of 75% Lu and 25% Ga", "family": "dipole layers between amorphous silica and largely crystalline hafnia", "design": {"dopant": "Ga", "codopant": "Lu", "share": 75}, "added_cations_1e14_per_cm2": {"Ga": 1.81, "Lu": 5.44}, "method": "Learned potentials made this structure. NEP89 quenched the two films, and PET-MAD relaxed them, and then, with every mass set to 25 u, melted the middle of the stack at 5000 K, held it at 3200 K for 4.5 ps, cooled it to 1400 K in 9 ps and then to 100 K, and relaxed it. r²SCAN at 500 eV (PAW, Γ point, dipole correction) then relaxed it for up to 12 steps, towards 0.12 eV/Å. Atoms tagged 0 stayed where the potentials put them, and those tagged 2 moved as one body. The undoped stacks' and crystalline oxides' values were calculated beforehand in the DFT code, with the same PAW files. A threshold shift is the vacuum step of a blank, which is the same stack with a layer of HfO₂, less this stack's.", "check_against_measurements": "This method missed its check: for six elements, differences between mean shifts were 0.32 V off, where 0.25 was allowed and predicting no change gives 0.44. That supports a large change's direction, and not its size. The other quantities are unchecked. No measured shift was compared for Ga. No measured shift was compared for Lu.", "limits": "There is no silicon channel, gate metal or fixed charge, and the layer was put at the interface by hand. The potentials have no explicit long-range electrostatics. PET-MAD's energies favour large dipoles more than r²SCAN's do, so it probably exaggerates differences between layers. The slab's free faces can set its gap. The melt's height is fixed by an assumed volume for each oxide, which the added thickness mostly repeats.", "note": "This is one small glass. Its step scatters from glass to glass by 0.6 to 1.2 V, depending on the layer, so only the mean of many is a prediction. A state's shares are as the DFT code divides it among the atoms, and another division would give other shares.", "zero_of_the_shifts": "The blank only adds HfO₂ to HfO₂, which should shift nothing, yet its vacuum step lies 0.26 ± 0.05 V from that of the stack with no layer, for an unknown cause. So the zero of these shifts is unsure by about that much, and those from the blank were mostly more negative than the measured ones. This layer's mean shift is negative from the blank and positive from the stack with no layer, so the calculation doesn't show which way it moves a threshold.", "threshold_shift_of_all_cells_V": {"mean": -0.138, "standard_error": 0.07, "cells": 128, "mean_from_the_stack_with_no_layer": 0.127}, "r2SCAN": {"vacuum_step_hafnia_less_silica_eV": -1.031, "slab_gap_eV": 3.514, "highest_filled_state_shares": {"O": 0.89, "Si": 0.01, "Hf": 0.0, "Ga": 0.0, "Lu": 0.11}, "lowest_empty_state_shares": {"O": 0.49, "Si": 0.03, "Hf": 0.05, "Ga": 0.37, "Lu": 0.05}, "threshold_shift_V": -0.259, "largest_force_left_eV_per_angstrom": 0.094, "dopants": {"Ga": {"effective_coordination_number": 3.28, "oxygen_bond_angstrom": 1.824, "share_of_its_oxygens_on_Si": 0.43, "share_of_its_oxygens_on_Hf": 0.43}, "Lu": {"effective_coordination_number": 4.93, "oxygen_bond_angstrom": 2.18, "share_of_its_oxygens_on_Si": 0.48, "share_of_its_oxygens_on_Hf": 0.52}}, "Si_O_Si_bridges": 42, "oxygens_on_one_Si": 12, "O_O_bonds": 0}, "structure_from_the_learned_potentials": {"cell_angstrom": [10.5, 10.5, 29.0], "elements": "O Si O Si O O O Si Si Si Si O O O O O O O Si O O O O O O O O Si Si O O O Si Si Si Si O O O O O Si O Si Si O O Si O O O Si Si Si O O Si O O O O O O O O O O Si Si O O Si O O O Hf Hf O O O O Hf Hf O O Hf O O O Hf Hf O Hf O O O O O O Hf Hf Hf O Hf Hf O O O O O O O O O Hf Hf Hf O O O O Hf Hf O O O Hf O O Hf O Hf Hf O Hf O O O O Hf O O O O O O O Ga Lu O O O Lu Lu O O O O Lu Lu Ga Lu O O", "tags": "00011100100010000111001100100010110000110000111000011111110011111011111012211122112222122111112111222211121111111112222122222211112121212212222211111111111111111111", "positions_angstrom": [[5.39, 8.342, 5.815], [2.246, 3.444, 5.898], [2.34, 6.485, 7.883], [3.8, 7.726, 11.114], [8.909, 5.373, 10.521], [5.192, 7.71, 15.838], [1.194, 2.421, 5.181], [0.856, 8.887, 6.397], [7.724, 4.419, 10.05], [4.861, 2.137, 6.513], [2.404, 6.354, 6.254], [0.125, 1.775, 7.506], [1.831, 0.518, 16.248], [1.341, 10.381, 5.96], [5.27, 7.155, 8.13], [6.27, 3.005, 6.525], [5.158, 4.375, 8.373], [4.061, 3.623, 10.538], [2.154, 1.248, 11.178], [1.961, 8.334, 16.004], [3.773, 2.955, 5.606], [7.704, 4.504, 8.409], [9.615, 9.424, 10.385], [3.691, 0.749, 11.333], [3.962, 6.274, 5.885], [1.108, 8.76, 7.994], [4.074, 6.119, 11.4], [6.443, 4.4, 7.378], [5.823, 9.786, 6.428], [7.312, 9.922, 5.839], [7.466, 0.267, 10.313], [1.628, 7.661, 5.658], [1.018, 9.611, 16.292], [5.799, 2.751, 13.482], [0.986, 2.712, 8.486], [5.941, 8.342, 8.986], [6.418, 5.698, 6.386], [5.719, 9.681, 8.057], [2.55, 7.881, 10.087], [10.348, 8.928, 12.836], [4.353, 1.982, 8.064], [0.433, 1.247, 6.002], [5.031, 0.62, 5.955], [8.786, 10.09, 6.392], [10.215, 10.11, 11.737], [5.13, 8.374, 10.398], [0.898, 4.183, 14.064], [1.553, 7.498, 8.896], [9.752, 8.802, 6.129], [9.444, 0.815, 5.54], [1.853, 4.984, 5.563], [9.574, 8.521, 14.233], [10.474, 5.214, 10.136], [4.921, 4.764, 11.379], [1.215, 10.444, 11.272], [8.06, 9.154, 14.148], [7.075, 1.725, 10.804], [3.399, 8.352, 12.518], [0.121, 3.906, 9.133], [8.699, 10.322, 8.008], [7.526, 8.311, 9.282], [6.363, 5.008, 10.674], [5.319, 4.175, 12.843], [0.326, 6.629, 9.458], [1.749, 1.957, 9.734], [2.088, 3.343, 7.497], [0.684, 4.964, 11.556], [8.355, 9.705, 9.457], [4.773, 3.041, 9.196], [6.139, 2.348, 9.677], [8.169, 2.974, 10.847], [5.295, 6.881, 6.528], [6.253, 9.307, 18.096], [7.814, 0.536, 23.815], [7.486, 9.286, 22.002], [2.091, 3.982, 18.408], [6.628, 9.045, 15.688], [0.853, 7.594, 20.111], [10.255, 0.541, 23.764], [4.957, 9.292, 21.805], [3.336, 9.45, 18.161], [4.73, 5.832, 19.667], [1.124, 4.036, 22.29], [2.563, 4.035, 23.817], [5.004, 7.54, 23.764], [8.96, 5.786, 23.39], [8.839, 4.01, 20.057], [7.814, 4.036, 23.819], [2.237, 2.286, 22.003], [9.954, 2.286, 19.648], [7.33, 7.303, 18.295], [3.646, 7.519, 19.817], [7.242, 0.764, 18.256], [6.136, 7.52, 20.102], [2.564, 0.535, 23.816], [3.353, 2.247, 18.195], [3.617, 0.555, 20.037], [0.836, 2.318, 18.219], [7.486, 2.287, 22.003], [3.708, 5.785, 23.392], [3.709, 9.284, 23.39], [6.374, 4.037, 22.292], [7.157, 2.704, 14.303], [10.027, 5.767, 19.642], [10.095, 9.277, 19.746], [2.236, 9.286, 22.002], [3.569, 4.138, 19.824], [6.09, 5.656, 18.168], [0.871, 0.511, 20.126], [0.832, 4.013, 20.141], [8.85, 0.34, 19.476], [6.046, 2.412, 18.185], [6.217, 1.609, 12.211], [10.3, 1.987, 14.568], [4.703, 2.309, 19.721], [1.123, 0.536, 22.291], [8.96, 2.286, 23.392], [10.255, 4.041, 23.761], [10.209, 2.293, 21.806], [6.102, 4.038, 20.202], [7.815, 7.536, 23.816], [1.124, 7.536, 22.288], [8.959, 9.286, 23.391], [2.564, 7.534, 23.815], [10.208, 9.295, 21.805], [10.208, 5.795, 21.805], [4.768, 9.301, 19.633], [0.622, 9.438, 17.921], [7.97, 7.937, 16.578], [7.402, 4.03, 18.628], [2.236, 5.785, 22.002], [2.232, 0.642, 18.503], [6.374, 7.536, 22.291], [6.124, 0.577, 20.074], [6.373, 0.535, 22.29], [7.391, 0.387, 16.276], [7.487, 5.785, 22.004], [10.255, 7.541, 23.761], [3.443, 5.83, 17.775], [3.709, 2.285, 23.392], [4.959, 2.292, 21.808], [5.004, 4.04, 23.763], [5.005, 0.538, 23.763], [4.958, 5.795, 21.807], [10.201, 9.603, 15.356], [1.751, 2.173, 12.46], [4.421, 2.018, 13.974], [4.603, 0.46, 12.871], [1.098, 6.063, 13.419], [9.379, 0.883, 12.321], [0.902, 5.7, 18.203], [8.868, 7.715, 19.556], [1.86, 2.39, 14.863], [10.35, 3.032, 12.654], [9.994, 7.001, 14.4], [3.002, 6.212, 14.474], [8.555, 2.41, 18.108], [8.594, 5.631, 18.172], [8.513, 1.003, 14.506], [2.167, 7.571, 18.284], [3.26, 5.423, 16.02], [3.657, 8.29, 14.628], [2.485, 3.834, 16.311], [5.168, 9.835, 14.153]]}, "structure_after_r2SCAN": {"cell_angstrom": [10.5, 10.5, 29.0], "elements": "O Si O Si O O O Si Si Si Si O O O O O O O Si O O O O O O O O Si Si O O O Si Si Si Si O O O O O Si O Si Si O O Si O O O Si Si Si O O Si O O O O O O O O O O Si Si O O Si O O O Hf Hf O O O O Hf Hf O O Hf O O O Hf Hf O Hf O O O O O O Hf Hf Hf O Hf Hf O O O O O O O O O Hf Hf Hf O O O O Hf Hf O O O Hf O O Hf O Hf Hf O Hf O O O O Hf O O O O O O O Ga Lu O O O Lu Lu O O O O Lu Lu Ga Lu O O", "tags": "00011100100010000111001100100010110000110000111000011111110011111011111012211122112222122111112111222211121111111112222122222211112121212212222211111111111111111111", "positions_angstrom": [[5.39, 8.342, 5.815], [2.246, 3.444, 5.898], [2.34, 6.485, 7.883], [3.823, 7.71, 11.085], [8.926, 5.387, 10.514], [5.392, 7.597, 15.659], [1.194, 2.421, 5.181], [0.856, 8.887, 6.397], [7.751, 4.422, 10.046], [4.861, 2.137, 6.513], [2.404, 6.354, 6.254], [0.125, 1.775, 7.506], [2.095, 0.385, 15.927], [1.341, 10.381, 5.96], [5.27, 7.155, 8.13], [6.27, 3.005, 6.525], [5.158, 4.375, 8.373], [4.117, 3.593, 10.55], [2.256, 1.188, 11.084], [2.066, 8.197, 15.767], [3.773, 2.955, 5.606], [7.704, 4.504, 8.409], [9.67, 9.361, 10.305], [3.801, 0.713, 11.196], [3.962, 6.274, 5.885], [1.108, 8.76, 7.994], [4.107, 6.11, 11.389], [6.443, 4.4, 7.378], [5.823, 9.786, 6.428], [7.312, 9.922, 5.839], [7.512, 0.247, 10.298], [1.628, 7.661, 5.658], [1.202, 9.534, 16.049], [5.848, 2.692, 13.427], [0.986, 2.712, 8.486], [5.941, 8.342, 8.986], [6.418, 5.698, 6.386], [5.719, 9.681, 8.057], [2.56, 7.843, 10.081], [10.51, 8.891, 12.712], [4.353, 1.982, 8.064], [0.433, 1.247, 6.002], [5.031, 0.62, 5.955], [8.786, 10.09, 6.392], [10.349, 10.057, 11.609], [5.146, 8.375, 10.394], [1.096, 4.153, 13.951], [1.553, 7.498, 8.896], [9.752, 8.802, 6.129], [9.444, 0.815, 5.54], [1.853, 4.984, 5.563], [9.697, 8.467, 14.08], [10.484, 5.232, 10.107], [4.955, 4.748, 11.392], [1.338, 10.37, 11.098], [8.201, 9.123, 13.929], [7.134, 1.722, 10.74], [3.434, 8.408, 12.454], [0.121, 3.906, 9.133], [8.699, 10.322, 8.008], [7.528, 8.292, 9.263], [6.394, 4.998, 10.687], [5.351, 4.146, 12.853], [0.303, 6.645, 9.418], [1.783, 1.972, 9.705], [2.088, 3.343, 7.497], [0.75, 4.968, 11.488], [8.377, 9.671, 9.442], [4.809, 3.029, 9.192], [6.205, 2.347, 9.609], [8.218, 2.974, 10.813], [5.295, 6.881, 6.528], [6.567, 9.21, 17.827], [8.173, 0.463, 23.52], [7.845, 9.213, 21.707], [2.466, 3.907, 18.116], [6.814, 8.965, 15.511], [1.202, 7.517, 19.817], [10.614, 0.468, 23.469], [5.317, 9.219, 21.51], [3.669, 9.365, 17.835], [5.083, 5.753, 19.379], [1.483, 3.963, 21.996], [2.922, 3.961, 23.522], [5.364, 7.467, 23.469], [9.319, 5.713, 23.096], [9.205, 3.93, 19.76], [8.173, 3.963, 23.524], [2.596, 2.213, 21.708], [10.323, 2.205, 19.341], [7.678, 7.2, 18.016], [3.994, 7.446, 19.531], [7.574, 0.695, 18.013], [6.492, 7.429, 19.811], [2.923, 0.462, 23.522], [3.696, 2.158, 17.909], [3.958, 0.462, 19.735], [1.186, 2.248, 17.883], [7.845, 2.214, 21.708], [4.068, 5.712, 23.097], [4.069, 9.211, 23.095], [6.733, 3.964, 21.997], [7.215, 2.642, 14.223], [10.384, 5.688, 19.344], [10.419, 9.205, 19.486], [2.595, 9.213, 21.707], [3.926, 4.055, 19.544], [6.436, 5.566, 17.872], [1.224, 0.453, 19.836], [1.198, 3.927, 19.837], [9.194, 0.26, 19.206], [6.387, 2.339, 17.91], [6.272, 1.601, 12.133], [10.401, 1.99, 14.449], [5.047, 2.233, 19.432], [1.482, 0.463, 21.996], [9.319, 2.213, 23.097], [10.614, 3.968, 23.466], [10.568, 2.22, 21.512], [6.462, 3.968, 19.912], [8.174, 7.463, 23.521], [1.483, 7.463, 21.994], [9.318, 9.213, 23.096], [2.923, 7.461, 23.52], [10.567, 9.222, 21.51], [10.567, 5.722, 21.51], [5.093, 9.212, 19.341], [0.922, 9.402, 17.682], [8.215, 7.836, 16.265], [7.763, 3.949, 18.342], [2.595, 5.711, 21.707], [2.576, 0.554, 18.213], [6.733, 7.463, 21.996], [6.466, 0.499, 19.794], [6.732, 0.462, 21.995], [7.595, 0.309, 16.055], [7.846, 5.712, 21.71], [10.614, 7.468, 23.466], [3.795, 5.743, 17.532], [4.068, 2.212, 23.098], [5.318, 2.218, 21.513], [5.363, 3.967, 23.468], [5.364, 0.464, 23.468], [5.317, 5.721, 21.512], [10.332, 9.559, 15.195], [1.858, 2.072, 12.387], [4.465, 1.934, 13.868], [4.698, 0.394, 12.738], [1.273, 6.044, 13.348], [9.547, 0.862, 12.164], [1.244, 5.611, 17.903], [9.22, 7.641, 19.254], [2.034, 2.343, 14.702], [10.473, 3.017, 12.555], [10.101, 6.945, 14.244], [3.261, 6.189, 14.262], [8.901, 2.315, 17.832], [8.948, 5.556, 17.891], [8.646, 0.964, 14.315], [2.486, 7.483, 18.009], [3.68, 5.374, 15.758], [3.83, 8.277, 14.522], [2.9, 3.781, 16.034], [5.355, 9.784, 13.99]]}, "run_times": ["melt and quench of 2 cells with the learned potential PET-MAD, 64 runs (164 atoms): 2,304 to 6,166 s each on 4 vCPUs (AMD EPYC, Intel Xeon).", "r²SCAN relaxation, 128 runs (164 atoms): 111 to 1,505 s each on 16 vCPUs (AMD EPYC, Intel Xeon).", "HSE06 single point, 4 runs (164 atoms): 470 to 1,416 s each on 16 vCPUs (AMD EPYC, Intel Xeon)."]}